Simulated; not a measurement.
{"formula": "Mn(SO4)2", "space_group": "P-1", "property": "magnetic ground state among collinear orders", "method": {"name": "r²SCAN+U+rVV10 (U = 1.7 eV on Mn)", "program": "dft", "known_error": "On oxides and halides with a U in our tests, it told rightly whether a magnet has a net moment or is an antiferromagnet in 158 of 184, missed measured ordered moments by 0.3 μB on average, and gave an order to 10 of 11 that really have none. Its competing phases and elements may have used any of our builds. Put on one zero, their energies agreed within 0.13 meV per atom in nine of ten, but about one magnetic run in fifty ended in another state."}, "notes": ["The moments are spins alone, and a site's is that within a sphere whose radius is about 0.4 of its atom's shortest bond.", "In our tests on oxides, the gap in r²SCAN with a U missed measured ones by 0.5 eV on average, and was about as often too wide as too narrow."], "caution": "Some of these results are doubtful; see the notes after them.", "structure": {"cell": {"a": 4.595, "b": 4.764, "c": 6.584, "alpha": 88.56, "beta": 83.46, "gamma": 63.99}, "sites": [["Mn", "1a", 0, 0, 0], ["S", "2i", 0.3954, 0.3433, 0.7666], ["O", "2i", 0.2334, 0.2355, 0.9416], ["O", "2i", 0.2417, 0.8437, 0.2307], ["O", "2i", 0.3032, 0.3214, 0.5722], ["O", "2i", 0.3252, 0.6722, 0.829]], "relaxed_in": "r²SCAN+U+rVV10 (U = 1.7 eV on Mn)", "starting_structure": "a calculated one from the Alexandria database"}, "values": {"magnetic_order": "antiferromagnetic", "kind_of_order_is_decided_in_this_method": false, "net_moment_μB_per_formula_unit": 0.0, "site_moments_μB": {"Mn": [2.65, -2.65]}, "list_of_orders": [{"order": "the ground state's order (spins opposed in none of the Mn–Mn pairs at 4.59 Å, none at 4.76 Å and all at 6.58 Å)", "energy_meV_per_magnetic_atom": -0.1}, {"order": "parallel spins", "energy_meV_per_magnetic_atom": 0}, {"order": "spins opposed in all of the Mn–Mn pairs at 4.59 Å, none at 4.76 Å and none at 6.58 Å", "energy_meV_per_magnetic_atom": 2.5}, {"order": "spins opposed in all of the Mn–Mn pairs at 4.59 Å, all at 4.76 Å and none at 6.58 Å", "energy_meV_per_magnetic_atom": 4.2}]}, "ground_state": {"method": "r²SCAN+U+rVV10", "program": "dft", "energy_above_hull_meV_per_atom": 24}, "notes_on_the_results": {"notes": ["By their coarse meshes of k-points, the list's energies can be several meV off.", "The crystal's relaxation began in space group P-3m1 with 11 atoms in the primitive cell, and didn't keep that symmetry.", "The magnetic order is undecided, since the lowest states are too close to rank with confidence. One of them has a net moment of 3.0 μB per formula unit, and the values are for another. Spins are parallel out to 4.96 Å, and opposed in all of the Mn–Mn pairs at 6.58 Å and in all at 7.59 Å. The spins form alternating (001) layers, 6.5 Å apart.", "This is the lowest state found from 19 collinear starts. The list's distances and energies, per Mn, are from rougher runs with fewer k-points, on one structure close to the final one. With the two compared states relaxed and with the full k-points, this state lies 0.1 meV per Mn below parallel spins. The gap depends on the order: in r²SCAN+U+rVV10, though on other k-points, another state, with a net moment of 3.0 μB per formula unit, has a gap that is about 0.1 eV narrower. The list leaves out further states."]}}